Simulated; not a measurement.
{"material": "amorphous Ge₃₂Sn₁₄S₅₄", "nominal_atomic_percent": {"Ge": 32.0, "S": 54.0, "Sn": 14.0}, "how_its_cells_were_made": "A learned potential (a NEP) cooled 6 melts of about 100 atoms (starting temperature 1200 K) at 0.7 K/ps, under 0.3 GPa, and another, PET-MAD, annealed them. VASP, in r²SCAN+rVV10 without spin, then relaxed each glass's atoms and volume at 0 K. The melts were cooled under a load, which was chosen to bring six trial glasses near their measured densities. So fast a quench leaves more disorder than a real glass has, and the composition may really crystallise or unmix.", "cell": "Number 1 of 6. One cell's values scatter about the glass's.", "atoms_in_the_cell": {"Ge": 32, "S": 54, "Sn": 14}, "structure": {"method": "A learned potential's quench, last relaxed in r²SCAN+rVV10 by our DFT code.", "cubic_cell_side_angstrom": 13.655, "positions_angstrom": {"Ge": [[3.24, 12.11, 2.11], [2.06, 2.78, 10.91], [0.2, 9.83, 2.41], [6.75, 0.49, 9.84], [5.98, 13.04, 4.66], [0.44, 13.49, 9.01], [3.68, 7.52, 8.6], [12.46, 8.63, 9.32], [1.59, 2.05, 4.28], [7.33, 11.05, 10.17], [3.39, 1.64, 6.24], [1.91, 6.9, 11.85], [9.29, 7.63, 8.4], [2.28, 6.85, 1.88], [2.76, 9.78, 9.18], [1.38, 2.82, 0.77], [5.71, 10.56, 4.47], [10.28, 6.29, 2.03], [3.98, 4.73, 5.31], [4.91, 2.06, 2.32], [10.7, 11.62, 5.27], [12.31, 2.47, 10.1], [8.93, 12.81, 2.35], [13.23, 0.54, 12.83], [11.36, 4.36, 7.28], [5.91, 1.31, 6.26], [7.22, 6.52, 11.0], [5.97, 6.85, 7.91], [3.45, 8.31, 4.73], [0.22, 11.08, 11.31], [10.29, 3.93, 1.25], [13.02, 4.61, 3.16]], "S": [[9.57, 5.96, 6.93], [10.77, 9.29, 8.03], [2.9, 3.23, 2.61], [5.94, 6.14, 5.76], [8.66, 11.57, 6.07], [0.58, 4.16, 4.94], [2.55, 0.01, 7.67], [11.7, 0.52, 10.92], [11.19, 9.6, 4.45], [10.14, 2.56, 6.11], [13.46, 1.99, 8.21], [10.55, 3.22, 12.88], [8.29, 10.68, 2.31], [7.5, 2.28, 8.92], [9.75, 13.51, 0.46], [2.32, 9.21, 11.4], [4.45, 10.28, 2.56], [8.32, 13.12, 10.98], [9.33, 7.24, 10.57], [13.57, 3.66, 11.52], [11.83, 2.82, 2.54], [3.05, 3.25, 12.88], [2.57, 6.82, 6.67], [6.01, 12.48, 8.48], [10.93, 13.03, 3.52], [13.27, 11.89, 13.28], [10.52, 3.58, 9.44], [3.19, 5.91, 10.15], [4.01, 0.06, 3.51], [1.46, 0.55, 11.12], [8.18, 6.59, 2.85], [11.63, 6.21, 3.86], [7.77, 5.3, 12.75], [1.52, 8.82, 0.9], [7.48, 0.47, 3.33], [5.81, 8.18, 10.96], [12.16, 12.52, 6.64], [3.15, 12.78, 0.04], [0.55, 9.55, 8.13], [6.71, 5.23, 9.24], [3.94, 10.25, 6.05], [0.43, 5.24, 1.25], [5.53, 11.25, 11.72], [3.9, 3.6, 7.45], [12.3, 9.31, 11.4], [5.69, 2.98, 4.43], [3.45, 6.47, 13.51], [8.24, 3.21, 1.86], [1.12, 8.93, 4.49], [1.13, 12.0, 2.87], [7.37, 8.62, 7.77], [10.81, 7.89, 0.67], [12.78, 6.46, 9.32], [4.97, 1.08, 11.07]], "Sn": [[0.02, 7.45, 6.4], [4.56, 9.08, 13.08], [1.48, 11.42, 5.64], [8.06, 4.64, 4.86], [9.73, 1.18, 8.35], [12.18, 1.17, 5.25], [8.39, 1.8, 13.11], [6.53, 5.14, 1.27], [5.67, 13.32, 13.23], [11.03, 10.22, 1.82], [3.77, 12.59, 9.95], [1.66, 4.32, 8.54], [8.32, 9.34, 4.76], [12.72, 6.37, 11.98]]}}, "density": {"method": "The volume that VASP's r²SCAN+rVV10 gave after the learned potential's quench.", "known_error": "It was about 4% under the measured density in 32 chalcogenide glasses and films.", "g_per_cm3": 3.73}, "thermal_conductivity": {"method": "Calculated by the harmonic theory of Allen and Feldman, in r²SCAN+rVV10 without spin, by our plane-wave PAW DFT code. That relaxed the cell's atoms again at its volume, to 0.003 eV/Å, and found its force constants by perturbation theory, at 300 eV and Γ. They were interpolated to 4×4×4 wavevectors, with the long-ranged forces of the Born charges. A mode's diffusivity sums its couplings to the others by the heat flux, and we gave that sum's delta function a Gaussian's standard deviation of 0.54 meV, which is four spacings of the lower half of the modes. The modes have Bose–Einstein statistics, and the structure is frozen at every temperature. Anharmonicity, the long free paths of sound waves, any electrons' heat and a film's interfaces are left out.", "known_error": "It usually reads low, and it failed its check on changes. For about 35 chalcogenide glasses and films at room temperature, it gave a median of about 0.75 of the measured value, and 0.6 to 1.15 for eight in ten. Most bulk selenides read about 0.7, as did Ge₂Sb₂Te₅, the best-measured film, while one laboratory's films and two Te-rich glasses mostly read high. It followed the changes among bulk Ge–Ga–Se glasses, but among like tellurides it did worse than assuming none. Other temperatures are unchecked, and many such glasses soften or crystallise below 600 K.", "at_300_k_w_per_m_k": 0.215, "along_x_y_and_z_at_300_k_w_per_m_k": [0.227, 0.211, 0.206], "by_temperature_w_per_m_k": {"100 K": 0.174, "150 K": 0.195, "200 K": 0.206, "250 K": 0.211, "300 K": 0.215, "400 K": 0.218, "500 K": 0.22, "600 K": 0.221}}, "dielectric_response": {"method": "Perturbation theory in r²SCAN+rVV10 by our DFT code, on one shifted k-point, with the ions' part from the harmonic modes at Γ. One soft mode can dominate that part in a cell.", "known_error": "These weren't checked against measurements, and defect levels in a quenched cell's gap can inflate them. In 99 chalcogenide cells the electronic constant was a median 6% above that of a method in VASP, and the static one 9%.", "electronic_dielectric_constant": 8.15, "static_dielectric_constant": 19.6, "mean_born_charges_e": {"Ge": 2.31, "S": -2.18, "Sn": 3.12}}, "run_times": ["r²SCAN+rVV10 relaxation, perturbation theory with a field and Allen–Feldman sums in our DFT code (100 atoms): 587 s on 16 vCPUs (AMD EPYC)."]}